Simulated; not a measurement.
{"formula": "V3Mn4Co", "space_group": "P4/mmm", "property": "orbital make-up of the electronic states", "method": {"name": "r²SCAN, with Löwdin's projections of the states", "program": "our DFT code", "known_error": "In our tests on 61 crystals, our DFT code and VASP agreed within 0.05 eV on a centre and 1 point on a share nine times in ten, but another choice of orbitals often changes a share by 10 to 60% of itself, and typically moves a centre by 0.1 eV, or by 0.3 for an early metal's d and 0.7 for a metal's p."}, "notes": ["Our DFT code projects the states on free atoms' orbitals, made orthogonal by Löwdin's method, and our own script averages over energy, so counts and shares are approximate.", "A shell's centre is the mean energy of the middle 80% of its filled states, over all its element's atoms, and its marks are the means around their 10% and 90% points. Its count includes its share of the bonds, so a formally empty shell has one too.", "Energies are from the Fermi level, and states are counted down to −12 eV, or −17 for V 3d. A shell may have gaps between its marks, so its centre is a mean and needn't be a level. Weight in a distant band can pull a mark far out, and the centre too.", "Densities of states are of both spins, and are converged to about 5%, except beside narrow peaks and in dips. Those at the Fermi level are averaged over about 0.1 eV, so beside a steep edge they take in its tail.", "The rest of the states lies in shells that aren't named, such as most elements' outer s, or in no orbital, as between the atoms. Most metals' empty p shells aren't projected on, so their neighbours' counts and shares take in part of that weight.", "The remaining notes are on the crystal's structure and ground state.", "r²SCAN puts the magnetic metals Cr, Fe and Co too low in energy beside many of their compounds, so one that has been made can seem unstable, most of all where that element is among its competing phases.", "r²SCAN can give a metal moments that are too large, or that the real one lacks, and can choose the wrong order.", "r²SCAN's large moments on V made several metals' volumes over 5% too large in our tests."], "structure": {"cell": {"a": 2.951, "c": 11.69}, "sites": [["V", "1a", 0, 0, 0], ["V", "2g", 0, 0, 0.2531], ["Mn", "2h", 0.5, 0.5, 0.1272], ["Mn", "2h", 0.5, 0.5, 0.3821], ["Co", "1b", 0, 0, 0.5]], "relaxed_in": "r²SCAN", "starting_structure": "a calculated one from the Alexandria database"}, "values": {"filled_shells": {"V 3d": {"electrons_per_atom": 3.9, "centre_eV": -1.94, "lower_mark_eV": -3.7, "upper_mark_eV": -0.6}, "Mn 3d": {"electrons_per_atom": 5.8, "centre_eV": -2.27, "lower_mark_eV": -3.8, "upper_mark_eV": -0.8}, "Co 3d": {"electrons_per_atom": 7.8, "centre_eV": -1.89, "lower_mark_eV": -3.9, "upper_mark_eV": -0.6}}, "states_at_the_fermi_level_per_eV_per_atom": 0.51, "mean_states_per_eV_per_atom_in_ranges_from_the_fermi_level": {"−1.5 to 0 eV": 1.31, "−0.3 to 0 eV": 0.47, "0 to 0.3 eV": 0.49, "0 to 1.5 eV": 0.6}, "shares_at_the_fermi_level_percent": {"V 3d": 44, "Mn 3d": 24, "Co 3d": 12, "the rest": 20}, "states_at_the_fermi_level_per_eV_per_atom_of_its_element": {"V 3d": 0.6, "Mn 3d": 0.24, "Co 3d": 0.48}}, "ground_state": {"method": "r²SCAN", "program": "our DFT code", "energy_above_hull_meV_per_atom": 22, "magnetic_order": "ferrimagnetic"}, "notes_on_the_results": {"notes": ["Within 1.5 eV of the Fermi level the density of states, per eV and atom and averaged over about 0.1 eV, is highest (1.90) at −0.75 eV. Within 1.5 eV of the Fermi level it is lowest (0.32) at +0.35 eV."]}, "run_times": {"this_property": ["Our DFT code, r²SCAN single point with density of states (8 atoms, 432 k-points, 2,904-point k-mesh for the density of states, spin-polarised): 39 s on 16 vCPUs (AMD EPYC)."]}}